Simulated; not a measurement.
{"formula": "Fe3Ge", "space_group": "Pm-3m", "property": "surface energy and work function", "of": {"face": "(1 0 0)", "terminations": ["2 Fe, with FeGe at 1.83 Å beneath it as cut", "FeGe, with 2 Fe at 1.83 Å beneath it as cut"]}, "method": {"name": "r²SCAN on a slab", "program": "dft", "known_error": "In our r²SCAN tests on four faces of Fe and Ni, work functions were 0.25 to 1.0 eV too low, and Fe's mean surface energy matched measurement; other magnets' are untested."}, "notes": ["The slab was started in the crystal's magnetic order, and no other was tried at the face.", "The surface stress is rough: in our test on one face of a metal, it went from 0.8 to 1.9 N/m with the mesh and the thickness.", "The moments are sizes, for each element's outermost atoms, however deep those lie. Each is within a sphere whose radius is about 0.4 of its atom's shortest bond, so a change in that bond at the face changes the value by that alone.", "The cut breaks 29.8 Fe–Fe (2.59 Å) and 29.8 Fe–Ge (2.59 Å) bonds per nm², for the two new faces together.", "The slab's two sides differ, so its energy and stress are their means, and any pair of numbers is in the order of the terminations.", "The slab is bare and stoichiometric. A learned potential (PET-OMat) chose its cut and starting positions, from which r²SCAN relaxed it, with its middle held. A reconstruction may have been missed, and no other thickness was tried.", "The remaining notes are on the crystal's structure and ground state.", "r²SCAN can give a metal moments that are too large, or that the real one lacks, and can choose the wrong order."], "caution": "The crystal's structure or ground state is in some doubt; see the notes after the results.", "values": {"mean_surface_energy_J_per_m2": 2.08, "work_function_eV": [4.69, 4.49], "mean_tensile_surface_stress_averaged_over_directions_N_per_m": 2.3, "outer_atoms_move_out_from_slab_middle_A": [{"Fe": -0.02}, {"Fe": -0.09, "Ge": 0.04}], "moment_within_spheres_of_topmost_atoms_μB": [{"Fe": 3.06}, {"Fe": 2.98}], "their_moment_within_spheres_in_the_crystal_μB": [{"Fe": 2.73}, {"Fe": 2.73}]}, "structure": {"cell": {"a": 3.663}, "sites": [["Fe", "3c", 0, 0.5, 0.5], ["Ge", "1a", 0, 0, 0]], "relaxed_in": "r²SCAN", "starting_structure": "a calculated one from the Materials Project", "slab": {"atoms": 12, "thickness_A": 11.0, "surface_cell": {"a": 3.66, "b": 3.66, "gamma": 90.0}}}, "ground_state": {"method": "r²SCAN", "program": "dft", "energy_above_hull_meV_per_atom": 0, "magnetic_order": "ferromagnetic"}, "notes_on_the_results": {"notes": ["The remaining notes are on the crystal's structure and ground state.", "Only estimates put some other structures of this formula higher, so one may still be lower. They rest partly on a stored DFT result in the DFT code's r²SCAN, and partly on a structure that a learned potential relaxed, and DFT didn't."]}, "run_times": {"this_property": ["The learned potential PET-OMat, first guess at the structure, which DFT may not use (4 atoms): 9 s on 4 vCPUs (Intel Xeon).", "The learned potential PET-OMat, screening and relaxations of candidate slabs, 3 runs (at most 96 atoms): from 24 s (1 face) to 58 s (8 faces) on 16 vCPUs, summing to 1.8 min.", "r²SCAN relaxation in a fixed cell, 4 runs (spin-polarised, cell with vacuum): from 1.8 min (20 atoms, 49 k-points, 4 steps) to 18 min (32 atoms, 35 k-points, 8 steps) on 16 vCPUs (AMD EPYC), summing to 31 min.", "r²SCAN single point, 5 runs (spin-polarised): from 71 s (12 atoms, 225 k-points, cell with vacuum) to 3.4 min (8 atoms, 2,288 k-points) on 16 vCPUs, summing to 11 min.", "r²SCAN single point, 3 runs (4 atoms, spin-polarised): from 60 s (4,050 k-points) to 3.0 min (3,751 k-points) on 4 vCPUs, summing to 6.5 min.", "Together these used 12 vCPU-hours.", "These runs were for 4 cuts of its faces together."]}}